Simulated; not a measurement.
{"formula": "LuP3O9", "space_group": "Cc", "property": "second-order optical susceptibility", "method": {"name": "r²SCAN perturbation theory to third order, for the electrons at low frequency with the ions held", "program": "The DFT code, with our own scripts for the figures over directions", "known_error": "In our tests on 17 crystals with gaps over 1.5 eV in r²SCAN, a main entry was typically 15% from the one measured with infrared light and at worst 3 times it, in NaNO₂, and small entries were far rougher."}, "notes": ["The response has local fields but no excitons, and keeps r²SCAN's own gap, which is about 6.4 eV on its k-mesh, though a mesh can miss the band edges.", "d is half of χ⁽²⁾, in Voigt's notation with x along a, y along b and z normal to both. Symmetry, and Kleinman's at low frequency, gives the entries that aren't listed, and all change sign in the inverted crystal.", "A powder's d is Kurtz and Perry's root mean square over orientations, which ignores phase matching. The largest d is a size, without its sign.", "Miller's ratio is the powder's d over the cube of the mean linear susceptibility.", "The remaining notes are on the crystal's structure and ground state.", "The gap in r²SCAN is typically 20 to 30% too narrow, by our tests."], "caution": "The crystal's structure or ground state is in some doubt; see the notes after the results.", "values": {"powder_d_pm_per_V": 0.44, "largest_d_with_pump_and_harmonic_polarised_alike_pm_per_V": 0.72, "light_polarised_for_that_d": "at θ = 57° from z and φ = 96° from x", "d_pm_per_V": {"d32": 0.65, "d11": 0.33, "d33": -0.24, "d13": -0.16, "d31": -0.11, "d12": -0.05}, "refractive_indices_for_light_polarised": {"at θ = 16° from z and φ = 0° from x": 1.563, "along b": 1.57, "at θ = 74° from z and φ = 180° from x": 1.585}, "miller_ratio_pm_per_V": 0.137}, "structure": {"cell": {"a": 14.032, "b": 6.687, "c": 9.972, "beta": 127.51}, "sites": [["Lu", "4a", 0, 0.2338, 0], ["P", "4a", 0.1499, 0.4129, 0.8336], ["P", "4a", 0.2574, 0.0778, 0.773], ["P", "4a", 0.3497, 0.3951, 0.6651], ["O", "4a", 0.0626, 0.3226, 0.8542], ["O", "4a", 0.1024, 0.4863, 0.1709], ["O", "4a", 0.1359, -0.0075, 0.1275], ["O", "4a", 0.2291, 0.4289, 0.4798], ["O", "4a", 0.2476, 0.2489, 0.876], ["O", "4a", 0.3213, 0.1828, 0.7037], ["O", "4a", 0.3441, 0.0718, 0.3988], ["O", "4a", 0.3633, 0.4531, 0.285], ["O", "4a", 0.4524, 0.3716, 0.6594]], "relaxed_in": "r²SCAN", "starting_structure": "a calculated one from the Materials Project"}, "ground_state": {"method": "r²SCAN", "program": "dft", "energy_above_hull_meV_per_atom": 11, "magnetic_order": "none"}, "notes_on_the_results": {"notes": ["The remaining notes are on the crystal's structure and ground state.", "The crystal lies 11 meV per atom above another structure of this formula, one from the Materials Project in space group P2_1/m."]}, "run_times": {"this_property": ["r²SCAN DFPT Raman tensors and χ⁽²⁾ with their ground state (26 atoms, 18 k-points, further k-points of its own for the field's response): 68 s on 16 vCPUs (AMD EPYC)."]}}